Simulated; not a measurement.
{"formula": "(NH4)2SO4", "space_group": "Pnma", "property": "relaxed structure and formation energy", "method": {"name": "r²SCAN+rVV10", "program": "dft", "known_error": "On molecular and organic crystals with hydrogen in our tests, none with a Hubbard U, it put 14 formation energies 0.1 eV per atom below their measured enthalpies, and made volumes 5% too small, on average. Its competing phases and elements may have used any of our builds. Put on one zero, their energies agreed within 0.13 meV per atom in nine of ten, but about one magnetic run in fifty ended in another state."}, "notes": ["The hull is built from a list of measured and predicted phases of these elements, in the same method. Most of those were relaxed by a learned potential and then loosely by DFT, which in a few left the potential's cell as it was.", "The formation energy leaves out zero-point energy, which matters with so much hydrogen, and in our tests those of compounds rich in N–H bonds lay 0.06 to 0.19 eV per atom below their measured enthalpies.", "The cohesive energy is relative to free atoms, and not to free molecules.", "A label such as N1 counts that element's sites, in the structure's order.", "A real form can lie above another if it is made at high pressure or temperature. DFT can also misrank two forms, as r²SCAN puts rutile above anatase, and hcp Co above bcc.", "In a crystal of molecules, the gap in r²SCAN+rVV10 was typically 35 to 45% narrower than by G₀W₀ in our tests."], "values": {"formation_energy_eV_per_atom": -0.914, "energy_above_hull_meV_per_atom": 6, "cohesive_energy_eV_per_atom": 3.76, "band_gap_eV": 5.82, "gap_is_direct": true, "least_direct_gap_eV": 5.82, "density_g_per_cm3": 1.82, "volume_Å3_per_atom": 8.05, "magnetic_order": "none", "dimensions_of_bonding": 0, "is_polar": false, "nearest_neighbours_Å": {"N–H": 1.02, "S–O": 1.48}, "neighbours": {"N1 and N2": "4 H at 1.02 to 1.04 Å", "H1 and H6": "1 N at 1.02 to 1.03 Å, facing 1 O at 2.01 to 2.08 Å (N–H···O 123 to 151°)", "H2, H3 and H5": "1 N at 1.03 Å, facing 1 O at 1.79 to 1.97 Å (N–H···O 160 to 175°)", "H4": "1 N at 1.04 Å, facing 1 O at 1.73 Å (N–H···O 179°)", "S": "4 O (3 at 1.48 and 1 at 1.49 Å)", "O1, O2 and O3": "1 S at 1.48 to 1.49 Å"}, "lowest_mixture_of_other_formulas": [{"formula": "(NH4)3(HSO4)(SO4)", "space_group": "P-1", "share_of_atoms": 0.806, "formation_energy_eV_per_atom": -0.974}, {"formula": "NH3·H2O", "space_group": "Pbca", "share_of_atoms": 0.13, "formation_energy_eV_per_atom": -0.675}, {"formula": "(NH4)2S", "space_group": "Fm-3m", "share_of_atoms": 0.051, "formation_energy_eV_per_atom": -0.377, "structure_is_from": "OQMD"}, {"formula": "N2", "space_group": "P4_2/mnm", "share_of_atoms": 0.012, "formation_energy_eV_per_atom": -0.047, "structure_is_from": "the Materials Project"}], "energy_above_that_mixture_meV_per_atom": -21}, "measured": ["Measured at 298 K: a = 7.782 Å, b = 5.993 Å and c = 10.636 Å (Schlemper and Hamilton, The Journal of Chemical Physics, 1966; COD 9009882). The relaxed volume is 2.7% smaller. In the measured cell, the relaxed fractional coordinates put the farthest atom 0.37 Å from its measured place.", "The measured enthalpy of formation is −0.816 eV per atom, taken here to be of the form with space group Pnma (quoted from Dean, Lange's Handbook of Chemistry, 1979).", "A measured enthalpy of formation is usually for about 298 K, and from the elements in their standard states. It includes zero-point motion and the heat that the compound and its elements take up from 0 K, which a calculated formation energy leaves out.", "Measured: density 1.77 g/cm³ (orthorhombic, 298 K).", "Measured: density 1.7637 g/cm³ (303 K).", "Measured: density 1.769 g/cm³ (rhombic, 293 K).", "Measured: formation enthalpy -1179.3 kJ/mol (298 K).", "Measured: formation enthalpy -1180.5 kJ/mol, or -0.81567 eV/atom (298 K).", "Measured: formation enthalpy -1180.5 kJ/mol (298 K).", "Measured: volume 8.27 Å³/atom (298 K, diffraction).", "Measured: volume 8.18 Å³/atom (diffraction)."], "structure": {"cell": {"a": 7.536, "b": 6.148, "c": 10.418}, "sites": [["N", "4c", 0.0761, 0.25, 0.2016], ["N", "4c", 0.3032, 0.25, 0.8997], ["H", "4c", 0.0543, 0.25, 0.2983], ["H", "4c", 0.1681, 0.25, 0.8835], ["H", "4c", 0.3725, 0.25, 0.8145], ["H", "4c", 0.4578, 0.25, 0.3494], ["H", "8d", 0.1514, 0.1157, 0.1787], ["H", "8d", 0.1625, 0.6153, 0.4524], ["S", "4c", 0.2506, 0.25, 0.5746], ["O", "4c", 0.2592, 0.25, 0.4322], ["O", "4c", 0.4318, 0.25, 0.6308], ["O", "8d", 0.1563, 0.0513, 0.6181]], "relaxed_in": "r²SCAN+rVV10", "before_relaxation": {"source": "a measured one from the Crystallography Open Database", "space_group": "Pnma", "cell": {"a": 7.782, "b": 5.993, "c": 10.636}, "sites": [["N", "4c", 0.0323, 0.25, 0.205], ["N", "4c", 0.3105, 0.25, 0.9025], ["H", "4c", 0.009, 0.25, 0.292], ["H", "4c", 0.19, 0.25, 0.872], ["H", "4c", 0.4, 0.25, 0.843], ["H", "4c", 0.431, 0.25, 0.351], ["H", "8d", 0.107, 0.124, 0.182], ["H", "8d", 0.176, 0.622, 0.457], ["S", "4c", 0.256, 0.25, 0.5808], ["O", "4c", 0.2299, 0.25, 0.4441], ["O", "4c", 0.4388, 0.25, 0.6113], ["O", "8d", 0.1761, 0.0488, 0.6335]]}}, "notes_on_the_results": {"notes": ["DFT reaches this structure both by itself and after a learned potential has taken the relaxation's first steps. No distortion of lower symmetry was looked for, except any that an order of spins or orbitals brings, so the crystal may be unstable against one.", "The strongest bonds, judged by their lengths, form separate NH₄ and SO₄ groups, and the shortest contact between those is H–O at 1.73 Å. Between atoms other than H it is N–O at 2.77 Å.", "The formation energy is relative to N₂ molecules, H₂ molecules, orthorhombic S₈ and O₂ molecules.", "The crystal lies 6 meV per atom above another structure of this formula, a measured one (COD 9009883) in space group Pna2_1. That structure has a formation energy of −0.920 eV per atom and 8.0 Å³ per atom, and is listed with 60 atoms in its primitive cell. It is made of separate NH₄ and SO₄ groups with the same bonds as the crystal's. On its own mesh of k-points, that structure's gap is 6.0 eV in r²SCAN+rVV10.", "The relaxed crystal is itself among the listed phases, one from the Materials Project, and the Materials Project or the COD lists a sample in its space group.", "No moments survive from a start with parallel spins.", "The band gap is direct, at Γ."]}, "run_times": {"relaxation_and_ground_state": ["The learned potential PET-MAD, first guess at the structure, which DFT may not use (60 atoms): 39 s on 4 vCPUs (AMD EPYC).", "r²SCAN+rVV10 single point, 2 runs (60 atoms, 24 k-points, spin-polarised): 14 to 16 s each on 16 vCPUs (Intel Xeon).", "r²SCAN+rVV10 relaxation, 4 runs (60 atoms): from 9 s (90 k-points, 2 steps) to 20 s (24 k-points, 12 steps) on 16 vCPUs (AMD EPYC), summing to 49 s.", "r²SCAN+rVV10 single point with band energies, 2 runs (60 atoms, 24 k-points): 6 s (bands at 8 k-points) and 11 s (bands at 57 k-points) on 16 vCPUs (AMD EPYC).", "Together these used 28 vCPU-minutes."]}}